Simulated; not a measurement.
{"formula": "Sr12Ag6Al", "space_group": "Im-3", "property": "electric field gradients and quadrupole couplings", "method": {"name": "r²SCAN", "program": "dft", "known_error": "In our tests on 74 crystals, 83 quadrupole couplings of various elements lay typically 10% from the measured ones, and within 25% four times in five, though small ones can be far off."}, "notes": ["The gradients are for atoms at rest. Vzz is the tensor's principal value of largest size. A coupling is the size of eQVzz/h, for the isotope's tabulated quadrupole moment Q (Stone, IAEA, INDC(NDS)-0833, 2021)."], "caution": "Some of these results are doubtful; see the notes after them.", "values": {"sites": {"Sr": {"Vzz_1e21_V_per_m2": 2.32, "asymmetry": 0.94, "Vzz_axis": "along ⟨100⟩", "isotope": "87Sr", "quadrupole_coupling_size_MHz": 17.1, "highest_NQR_line_MHz": 2.64}, "Ag": {"Vzz_1e21_V_per_m2": 7.09, "asymmetry": 0.2}, "Al": {"Vzz_1e21_V_per_m2": 0.0}}}, "structure": {"cell": {"a": 11.217}, "sites": [["Sr", "24g", 0, 0.181, 0.2945], ["Ag", "12e", 0.1234, 0, 0.5], ["Al", "2a", 0, 0, 0]], "relaxed_in": "r²SCAN", "starting_structure": "a calculated one from the Alexandria database"}, "ground_state": {"method": "r²SCAN", "program": "dft", "energy_above_hull_meV_per_atom": 45, "magnetic_order": "none"}, "notes_on_the_results": {"notes": ["At Ag, a coarser mesh of k-points may change the gradient by up to a quarter, or by 0.04 × 10²¹ V/m² where it is small.", "Where the asymmetry is near 1, Vzz's sign and axis say little."]}, "run_times": {"this_property": ["r²SCAN single point with electric field gradients (19 atoms, 256 k-points): 17 s on 16 vCPUs (Intel Xeon).", "r²SCAN single point with electric field gradients (19 atoms, 5×5×5 k-mesh): 17 s on 4 vCPUs (AMD EPYC).", "Together these used 5.7 vCPU-minutes."]}}